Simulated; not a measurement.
{"formula": "LuH2", "space_group": "Fm-3m", "property": "orbital make-up of the electronic states", "method": {"name": "r²SCAN, with Löwdin's projections of the states", "program": "our DFT code", "known_error": "In our tests on 61 crystals, our DFT code and VASP agreed within 0.05 eV on a centre and 1 point on a share nine times in ten, but another choice of orbitals often changes a share by 10 to 60% of itself, and typically moves a centre by 0.1 eV, or by 0.3 for an early metal's d and 0.7 for a metal's p."}, "notes": ["Our DFT code projects the states on free atoms' orbitals, made orthogonal by Löwdin's method, and our own script averages over energy, so counts and shares are approximate.", "A shell's centre is the mean energy of the middle 80% of its filled states, over all its element's atoms, and its marks are the means around their 10% and 90% points. Its count includes its share of the bonds, so a formally empty shell has one too.", "Energies are from the Fermi level, and states are counted down to −12 eV, or −17 for Lu 5d. A shell may have gaps between its marks, so its centre is a mean and needn't be a level. Weight in a distant band can pull a mark far out, and the centre too.", "Densities of states are of both spins, and are converged to about 5%, except beside narrow peaks and in dips. Those at the Fermi level are averaged over about 0.1 eV, so beside a steep edge they take in its tail.", "The rest of the states lies in shells that aren't named, such as most elements' outer s, or in no orbital, as between the atoms. Most metals' empty p shells aren't projected on, so their neighbours' counts and shares take in part of that weight.", "The d shell of Lu is wide enough to take in part of the neighbours' states, so its weight in the filled states and at the Fermi level can be too high.", "r²SCAN puts Lu's filled 4f levels too high, so their centre is too shallow.", "These states are calculated without spin–orbit coupling, which would split Lu 4f."], "structure": {"cell": {"a": 4.993}, "sites": [["Lu", "4a", 0, 0, 0], ["H", "8c", 0.25, 0.25, 0.25]], "relaxed_in": "r²SCAN", "starting_structure": "a measured one from the Crystallography Open Database"}, "values": {"filled_shells": {"Lu 5d": {"electrons_per_atom": 2.2, "centre_eV": -3.58, "lower_mark_eV": -6.6, "upper_mark_eV": -0.4}, "Lu 4f": {"electrons_per_atom": 14.0, "centre_eV": -5.05, "lower_mark_eV": -5.3, "upper_mark_eV": -4.9}, "H 1s": {"electrons_per_atom": 1.1, "centre_eV": -5.65, "lower_mark_eV": -7.7, "upper_mark_eV": -4.0}}, "states_at_the_fermi_level_per_eV_per_atom": 0.18, "mean_states_per_eV_per_atom_in_ranges_from_the_fermi_level": {"−1.5 to 0 eV": 0.19, "−0.3 to 0 eV": 0.19, "0 to 0.3 eV": 0.18, "0 to 1.5 eV": 0.16}, "shares_at_the_fermi_level_percent": {"Lu 5d": 93, "H 1s": 2, "the rest": 5}, "states_at_the_fermi_level_per_eV_per_atom_of_its_element": {"Lu 5d": 0.51, "Lu 4f": 0.003, "H 1s": 0.006}}, "ground_state": {"method": "r²SCAN", "program": "our DFT code", "energy_above_hull_meV_per_atom": 0, "magnetic_order": "none"}, "notes_on_the_results": {"notes": ["Within 1.5 eV of the Fermi level the density of states, per eV and atom and averaged over about 0.1 eV, is highest (0.21) at −1.05 eV. Within 1.5 eV of the Fermi level it is lowest (0.12) at the lower end of that range."]}, "run_times": {"this_property": ["Our DFT code, r²SCAN single point with density of states (3 atoms, 12×12×12 k-mesh, 23×23×23 k-mesh for the density of states): 4 s on 4 vCPUs (AMD EPYC)."]}}